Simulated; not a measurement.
{"formula": "YAu4Bi", "space_group": "F-43m", "property": "optical response and colour of a metal", "method": {"name": "r²SCAN", "program": "dft", "known_error": "In our tests on 21 metals, its reflectance near 633 nm missed the measured one by 4 percentage points in the median, but by 19 to 28 in copper, TiN and AuAl₂, and in an earlier test by 38 in VN."}, "notes": ["The spectrum is that of independent particles, without local fields or spin–orbit coupling. The free electrons' damping isn't calculated, but taken as 0.1 eV. The transitions between bands are smeared by 0.1 eV, and their lifetimes, which would smooth peaks and dips, are left out.", "A reflectance is a flat surface's at normal incidence, and the colour is that of its mirror reflection in daylight. They and ε are means over polarisations. The film is free-standing and has that mean ε, and the sunlight is AM1.5G. The sphere is far smaller than the wavelength, and a value for a range is a mean over photon energy. The dip is the lowest clear local minimum from 390 to 750 nm, and its place is only rough.", "r²SCAN puts the filled d bands of Au too high, so any transitions from them begin too low, in a true metal by some tenths of an eV."], "caution": "Some of these results are doubtful; see the notes after them.", "structure": {"cell": {"a": 7.98}, "sites": [["Y", "4a", 0, 0, 0], ["Au", "16e", 0.6253, 0.6253, 0.6253], ["Bi", "4c", 0.25, 0.25, 0.25]], "relaxed_in": "r²SCAN", "starting_structure": "a calculated one from the Alexandria database"}, "values": {"unscreened_plasma_energy_of_free_electrons_eV": null, "lowest_plasmon_eV": null, "interband_onset_eV": null, "reflectance_percent": {"450 nm": 54, "550 nm": 61, "633 nm": 61, "650 nm": 60}, "permittivity_at_633_nm": {"ε1": 0.61, "ε2": 33}, "dip_in_reflectance": {"wavelength_nm": 460, "reflectance_percent": 53}, "interband_ε2": {"0.5 eV": 67, "0.75 eV": 57, "1 eV": 35, "1.25 eV": 39, "1.5 eV": 41, "2 eV": 33, "3 eV": 17, "5 eV": 6.2}, "colour_CIELAB": {"L*": 83, "a*": -2, "b*": 6, "C*": 6}, "sunlight_absorbed_by_an_opaque_piece_percent": 39, "daylight_through_a_10_nm_film_percent": 16, "absorption_of_a_small_sphere_in_water_um2_per_um3": {"400 to 700 nm": 12, "700 to 1350 nm": 3.2}, "mean_interband_ε2_from_800_to_2500_nm": 48}, "ground_state": {"method": "r²SCAN", "program": "dft", "energy_above_hull_meV_per_atom": 89, "magnetic_order": "none"}, "notes_on_the_results": {"notes": ["In this method it is a semimetal, whose few free carriers depend on how the Fermi level is smeared. Their plasma energy comes out about 1.4 eV, which is too rough to count as a value, and the plasmon gets none either.", "Up to 8 eV, the mean ε₂ of the transitions between bands has local peaks of 82 at 0.6 eV, 44 at 1.4 eV and 13 at 4.4 eV. It is already over 1 at 0.3 eV, the lowest energy that is looked at, so no onset is given.", "Between 0.5 and 5 eV, a small sphere of it in water absorbs with its most prominent peak at 3.60 eV, where its cross-section for each volume is 51 μm² per μm³ and ε is −2.5 + 7.4i. By 5 eV that cross-section has risen further, to 87. The sphere's plasmon needs ε₁ near −3.5 and a small ε₂."]}, "run_times": {"this_property": ["r²SCAN single point with independent-particle optics (6 atoms, 8×8×8 k-mesh, 95 bands, k·p interpolation between the k-points): 27 s on 4 vCPUs (AMD EPYC)."]}}